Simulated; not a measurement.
{"formula": "Ba3Zn3(TeO6)(PO4)2", "space_group": "P321", "property": "piezoelectric response", "method": {"name": "r²SCAN, from the Berry phases and stresses of strained cells, the Born charges and the vibrations at Γ, at 0 K", "program": "dft", "known_error": "In our tests of r²SCAN on three crystals like wurtzite, d₃₃ was 2 to 20% from the measured one, and a soft crystal's coefficients, or those whose electrons' and atoms' parts largely cancel, can be much further off."}, "notes": ["The coefficients are the independent ones of one domain, in Voigt's notation, with x along a and y in the plane of a and b. e is for a held strain, and d for a free crystal.", "The values leave out spin–orbit coupling.", "The remaining notes are on the crystal's structure and ground state.", "The gap in r²SCAN is typically 20 to 30% too narrow, by our tests."], "values": {"largest_longitudinal_e_C_per_m2": 0.45, "largest_longitudinal_d_pC_per_N": 7.4, "largest_shear_d_pC_per_N": 14.9, "size_of_hydrostatic_d_pC_per_N": 0.0, "largest_longitudinal_g_mV_m_per_N": 72.1, "largest_thickness_coupling_k2_percent": 1.8, "largest_shear_thickness_coupling_k2_percent": 6.4, "largest_clamped_film_e31f_C_per_m2": 0.66, "largest_harvesting_figure_GPa": 4.5, "e_C_per_m2": {"e11": -0.45, "e14": -0.02}, "d_pC_per_N": {"d11": -7.4, "d14": 0.9}, "elastic_constants_GPa": {"C11": 117, "C12": 56.1, "C13": 75.4, "C33": 172, "C44": 46.1, "C14": 4.0}}, "structure": {"cell": {"a": 8.486, "c": 5.294}, "sites": [["Ba", "3e", 0.438, 0, 0], ["Zn", "3f", 0.7657, 0, 0.5], ["P", "2d", "1/3", "2/3", 0.535], ["Te", "1a", 0, 0, 0], ["O", "2d", "1/3", "2/3", 0.2463], ["O", "6g", 0.0982, 0.2164, 0.207], ["O", "6g", 0.1879, 0.7069, 0.645]], "relaxed_in": "r²SCAN", "starting_structure": "a measured one from the Crystallography Open Database"}, "ground_state": {"method": "r²SCAN", "program": "dft", "energy_above_hull_meV_per_atom": 0, "magnetic_order": "none"}, "notes_on_the_results": {"notes": ["The longitudinal e is largest in size along a, at −0.45 C/m². Of that, +0.11 comes from the electrons with the atoms held, and −0.56 from the atoms' shifts, to which the vibration at 127 cm⁻¹ (38% Ba, 30% O and 21% Te, by kinetic energy) gives −0.47.", "A plate's most nearly longitudinal thickness vibration has a coupling k² of up to 1.8%, with the plate's normal along a. Along it, the static permittivity with the cell held is 10.9, and the stiffness against stretching is 117 GPa. A shear thickness vibration's k² is up to 6.4%, with the normal along (x, y, z) = (0.00, −1.00, 0.03). Its motion is along (x, y, z) = (1.00, 0.00, 0.00), with an e of 0.45 C/m² in size and a stiffness at zero field of 30.2 GPa. The static permittivity along that normal is 10.9.", "In a film that its substrate holds in the plane, the transverse coefficient e₃₁,f, which is the charge on its faces for a stretch in the plane, is up to 0.66 C/m² in size, with the film's normal along a. With that normal, e₃₁,f is +0.66 C/m² for a stretch along (x, y, z) = (0.00, 1.00, −0.01), against +0.29 for one across that. Of the +0.66, −0.16 comes from the electrons with the atoms held, and +0.82 from the atoms' shifts, to which the vibration at 127 cm⁻¹ (38% Ba, 30% O and 21% Te, by kinetic energy) gives +0.70. The harvesting figure e₃₁,f²/ε is up to 4.5 GPa, with the normal along a, where the film's relative permittivity is 11.1.", "In size, the largest longitudinal d is 7.4 pC/N, along a. The largest voltage coefficient g of a plate with electrodes on its faces, which is d over the free crystal's permittivity, both along its normal, is 72.1 mV m/N, along a. The largest shear coefficient of any cut is 14.9 pC/N in size, with the field along (x, y, z) = (0.00, −1.00, 0.03), and the shear in a plane that contains the field. The crystal isn't polar, so an equal pressure on all sides gives no polarisation."]}, "run_times": {"this_property": ["r²SCAN DFPT Γ-point phonons, permittivity and Born charges with their ground state (23 atoms, 36 k-points, 36-point k-mesh for the density and further k-points of its own for the field's response): 63 s on 16 vCPUs (AMD EPYC).", "r²SCAN single point with Berry-phase polarisation, 5 runs (23 atoms, 45 k-points): 66 to 95 s each on 4 vCPUs (AMD EPYC), summing to 7.4 min.", "Together these used 46 vCPU-minutes."]}}